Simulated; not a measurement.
{"formula": "Ba2Mg9Al3", "space_group": "C2/c", "property": "plasma frequency and Fermi velocity", "method": {"name": "r²SCAN", "program": "The DFT code and BoltzTraP2 26.3.1", "known_error": "In our tests on 28 metals, its plasma frequencies missed the measured ones by 13% in the median and were mostly too high, most of all in the magnets Fe and FeSn, at 1.7 and 2.6 times the measured."}, "notes": ["BoltzTraP2 interpolated the bands from 664 irreducible k-points. The sums over the Fermi surface are at 300 K, without spin–orbit coupling. The plasma frequency is Drude's, unscreened. All electrons are taken to have one mean free path λ, which isn't calculated. Correlations that make electrons heavier are left out."], "structure": {"cell": {"a": 15.304, "b": 8.751, "c": 11.674, "beta": 115.51}, "sites": [["Ba", "8f", 0.1686, 0.0854, 0.2456], ["Mg", "4e", 0, 0.377, 0.25], ["Mg", "8f", 0.0561, 0.0937, 0.9143], ["Mg", "8f", 0.0932, 0.4185, 0.0368], ["Mg", "8f", 0.0986, 0.326, 0.7424], ["Mg", "8f", 0.2193, 0.4205, 0.4257], ["Al", "4c", 0.25, 0.25, 0], ["Al", "8f", 0.0887, 0.2316, 0.4988]], "relaxed_in": "r²SCAN", "starting_structure": "a calculated one from the Alexandria database"}, "values": {"plasma_frequency_eV": 2.3, "rms_fermi_velocity_1e5_m_per_s": 3.93, "resistivity_times_mean_free_path_1e-16_ohm_m2": 39.8, "lowest_plasma_frequency_eV": 2.16, "highest_plasma_frequency_eV": 2.47, "resistivity_times_mean_free_path_along_best_axis_1e-16_ohm_m2": 35.5, "resistivity_times_mean_free_path_along_worst_axis_1e-16_ohm_m2": 43.6}, "ground_state": {"method": "r²SCAN", "program": "dft", "energy_above_hull_meV_per_atom": 20, "magnetic_order": "none"}, "notes_on_the_results": {"notes": ["The plasma frequency is 2.47 eV at 7° from the normal to the ab plane, 2.26 at 7° from a and 2.16 along b, with a root mean square of 2.30. On their own k-mesh, these sums have 0.33 states per eV and atom at the Fermi level.", "The resistivity times λ is 35.5 × 10⁻¹⁶ Ω m² at 18° from the normal to the ab plane, 41.3 at 18° from a and 43.6 along b, with a harmonic mean of 39.8."]}, "run_times": {"this_property": ["r²SCAN single point with band energies, 7 runs (28 atoms, 72 k-points): from 20 s (bands at 35 k-points) to 96 s (bands at 664 k-points) on 16 vCPUs, summing to 6.3 min.", "BoltzTraP2, band interpolation and Boltzmann transport, 4 runs (28 atoms): from 2 s (11 bands, 35 irreducible k-points) to 3 s (11 bands, 664 irreducible k-points) on 4 vCPUs (AMD EPYC), summing to 10 s.", "Together these used 1.7 vCPU-hours."]}}